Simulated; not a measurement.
{"formula": "CdSnP2", "space_group": "I-42d", "property": "relaxed structure and ground state", "method": {"name": "vdW-DF2", "program": "VASP 6.6.1", "in_general": "The crystal is relaxed with density functional theory in VASP, a plane-wave PAW code, using vdW-DF2, a nonlocal van der Waals functional, with spin. DFT starts from a learned potential's guess (PET-MAD or PET-OMat) where that lies near the starting structure, and from the starting structure too where the guess goes far. A few collinear magnetic orders are tried wherever a moment survives, and the relaxation keeps the starting symmetry unless such an order lowers it. All this is at 0 K, for perfectly ordered crystals, without zero-point energy, spin–orbit coupling or a Hubbard U. VASP gives the energies, forces and stresses, and our own optimiser moves the atoms and the cell, with the stress corrected for the finite cutoff."}, "values": {"volume_Å3_per_atom": 28.39, "density_g_per_cm3": 4.29, "formation_energy_eV_per_atom": -0.115, "band_gap_eV": 0.0, "magnetic_order": "none"}, "structure": {"cell": {"a": 6.146, "c": 12.024}, "sites": [["Cd", "4a", 0, 0, 0], ["Sn", "4b", 0, 0, 0.5], ["P", "8d", 0.2573, 0.25, 0.125]], "relaxed_in": "vdW-DF2", "starting_structure": "a calculated one from the Materials Project", "before_relaxation": {"space_group": "I-42d", "cell": {"a": 5.931, "c": 11.618}, "sites": [["Cd", "4a", 0, 0, 0], ["Sn", "4b", 0, 0, 0.5], ["P", "8d", 0.2582, 0.25, 0.125]]}}, "notes_on_the_results": {"notes": ["Relaxed CdSnP₂: space group I-42d, 8 atoms in the primitive cell, 28.39 Å³ per atom, 4.29 g/cm³", "Neighbours: Cd has 4 P at 2.67 Å [CdP₄ tetrahedron]. Sn has 4 P at 2.62 Å [SnP₄ tetrahedron]. P has 2 Sn at 2.62 Å and 2 Cd at 2.67 Å.", "Formation energy: −0.115 eV per atom, from hcp Cd (space group P6_3/mmc), grey Sn (space group Fd-3m) and black P (space group Cmce; measured enthalpies start from red P or else from white P, which lies higher).", "Magnetism: no moments survive from a start with parallel spins.", "Band gap (vdW-DF2): none, or under 0.05 eV, as the valence and conduction bands touch or nearly do. They are at most 0.01 eV apart, and the search goes no further. The density of states at the Fermi level, averaged over about 0.1 eV, is under 0.02 per eV per atom."]}, "run_times": {"this_calculation": ["VASP, vdW-DF2 single point, 3 runs (8 atoms): from 28 s (3×3×3 k-mesh, spin-polarised, light settings) to 63 s (128 k-points) on 16 vCPUs (Intel Xeon), summing to 2.4 min.", "The learned potential PET-OMat, finite-difference Hessian to precondition DFT's relaxation (8 atoms): 12 s on 4 vCPUs (AMD EPYC).", "VASP, vdW-DF2 relaxation (8 atoms, 75 k-points, 3 steps): 89 s on 16 vCPUs (AMD EPYC).", "VASP, vdW-DF2 single point with band energies (8 atoms, 5×5×5 k-mesh, bands at 300 k-points): 6.4 min on 16 vCPUs (Intel Xeon).", "Together these used 2.8 vCPU-hours."]}}